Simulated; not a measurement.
{"formula": "LiBa4CuO4(CO3)2", "space_group": "I-42m", "property": "Pockels effect", "method": {"name": "r²SCAN perturbation theory for χ⁽²⁾, the Raman tensors, the Born charges and the vibrations at Γ, in a clamped cell at 0 K and at low optical frequency", "program": "The DFT code, with our own scripts for combining those by Veithen, Gonze and Ghosez's formula", "known_error": "In our tests on three crystals whose gaps in r²SCAN are under 1.5 eV, CdSe's r was 0.9 times the measured one, GaAs's 1.4 times, and CuCl's had the wrong sign."}, "notes": ["r is in Voigt's notation, with x, y and z along a, b and c. Symmetry gives the entries that aren't listed, and all change sign in the inverted crystal.", "Each largest value is over all polarisations of the light and directions of the field. The field's sense, which isn't given, is the one that makes r positive, and its parts' signs follow that.", "A field E changes the refractive index n by −n³rE/2.", "Copper's filled 3d levels lie too high in r²SCAN, which often makes the gap far too narrow, so the electrons' response may be several times too large.", "The remaining notes are on the crystal's structure and ground state.", "In our tests on oxides and fluorides of Cu or Ag that is beyond divalent, the gap in r²SCAN was typically 45 to 65% narrower than HSE06's, which may itself be too wide."], "values": {"largest_r_pm_per_V": 3.84, "largest_n3r_pm_per_V": 26.1, "largest_n3r_over_the_permittivity_along_the_field_pm_per_V": 1.31, "of_the_largest_r": {"light_polarised": "at θ = 46° from z and φ = 45° from x", "field": "at θ = 80° from z and φ = 45° from x", "electrons_part_pm_per_V": 0.91, "ions_part_pm_per_V": 2.93, "clamped_permittivity_along_the_field": 20.7, "vibrations_that_give_most": [{"frequency_cm-1": 62, "part_pm_per_V": 1.58, "kinetic_energy": "77% on O and 19% on Ba"}, {"frequency_cm-1": 79, "part_pm_per_V": 1.18, "kinetic_energy": "60% on Ba and 22% on Li"}, {"frequency_cm-1": 152, "part_pm_per_V": 0.63, "kinetic_energy": "45% on Ba, 26% on O and 23% on Cu"}]}, "of_the_largest_n3r_over_the_permittivity": {"light_polarised": "at θ = 51° from z and φ = 45° from x", "field": "at θ = 55° from z and φ = 45° from x", "refractive_index": 1.902, "r_pm_per_V": 3.47, "electrons_part_pm_per_V": 0.95, "ions_part_pm_per_V": 2.52, "clamped_permittivity_along_the_field": 18.2, "vibrations_that_give_most": [{"frequency_cm-1": 62, "part_pm_per_V": 1.28, "kinetic_energy": "77% on O and 19% on Ba"}, {"frequency_cm-1": 79, "part_pm_per_V": 0.96, "kinetic_energy": "60% on Ba and 22% on Li"}]}, "r_pm_per_V": {"r41": -3.78, "r63": -1.28}, "electrons_parts_pm_per_V": {"r41": -0.86, "r63": -0.77}, "ions_parts_pm_per_V": {"r41": -2.93, "r63": -0.51}, "refractive_indices_for_light_polarised": {"across c": 1.943, "along c": 1.844}}, "structure": {"cell": {"a": 5.761, "c": 15.256}, "sites": [["Li", "2a", 0, 0, 0], ["Ba", "8h", 0, 0.5, 0.1178], ["Cu", "2b", 0, 0, 0.5], ["C", "4e", 0, 0, 0.2262], ["O", "4e", 0, 0, 0.1409], ["O", "8i", 0.1381, 0.1381, 0.2666], ["O", "8i", 0.2269, 0.2269, 0.5015]], "relaxed_in": "r²SCAN", "starting_structure": "a calculated one from the Materials Project"}, "ground_state": {"method": "r²SCAN", "program": "dft", "energy_above_hull_meV_per_atom": 0, "magnetic_order": "none"}, "notes_on_the_results": {"notes": ["The electrons' response keeps r²SCAN's own gap, which is about 1.4 eV on its k-mesh, though a mesh can miss the band edges. The cell is clamped, as above its acoustic resonances, so the part that a piezoelectric strain adds is left out.", "An assumed error of 0.06 eV/Å² in the force constants could change the largest r by about 0.52 pm/V.", "The product n³r is largest for about the same light and field as r.", "An assumed error of 0.06 eV/Å² in the force constants could change the r in the largest n³r over the permittivity by about 0.43 pm/V."]}, "run_times": {"this_property": ["r²SCAN DFPT Raman tensors and χ⁽²⁾ with their ground state (18 atoms, 4×4×4 k-mesh, further k-points of its own for the field's response): 58 s on 16 vCPUs (AMD EPYC).", "r²SCAN DFPT Γ-point phonons, permittivity and Born charges with their ground state (18 atoms, 75 k-points, further k-points of its own for the field's response): 60 s on 16 vCPUs (AMD EPYC).", "Together these used 31 vCPU-minutes."]}}